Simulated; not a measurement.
{"formula": "LaIrAuSn2", "space_group": "P2_1/m", "property": "optical response and colour of a metal", "method": {"name": "r²SCAN", "program": "dft", "known_error": "In our tests on 21 metals, its reflectance near 633 nm missed the measured one by 4 percentage points in the median, but by 19 to 28 in copper, TiN and AuAl₂, and in an earlier test by 38 in VN."}, "notes": ["The spectrum is that of independent particles, without local fields or spin–orbit coupling. The free electrons' damping isn't calculated, but taken as 0.1 eV. The transitions between bands are smeared by 0.1 eV, and their lifetimes, which would smooth peaks and dips, are left out.", "A reflectance is a flat surface's at normal incidence, and the colour is that of its mirror reflection in daylight. They and ε are means over polarisations. The film is free-standing and has that mean ε, and the sunlight is AM1.5G. The sphere is far smaller than the wavelength, and a value for a range is a mean over photon energy.", "r²SCAN puts the filled d bands of Au too high, so any transitions from them begin too low, in a true metal by some tenths of an eV. r²SCAN misplaces the f levels of La, so the transitions from or to them are unreliable.", "The lowest plasmon is taken as the first energy at which ε₁ rises through zero with an ε₂ under 2, or under 5 if that zero is sharp. The strongest peak of energy loss can lie far higher. Over 8 eV ε₁ often grazes zero, so the plasmon can be many eV wide, and another zero could have counted. Its energy hasn't been tested against measurement."], "values": {"unscreened_plasma_energy_of_free_electrons_eV": 4.53, "least_unscreened_plasma_energy_over_polarisations_eV": 3.21, "polarisation_of_plasmon_and_onset": "in the direction in which the crystal conducts best", "lowest_plasmon_eV": 13.49, "interband_onset_eV": null, "reflectance_percent": {"450 nm": 42, "550 nm": 47, "633 nm": 49, "650 nm": 50}, "permittivity_at_633_nm": {"ε1": -1.4, "ε2": 13}, "interband_ε2": {"0.5 eV": 42, "0.75 eV": 33, "1 eV": 26, "1.25 eV": 26, "1.5 eV": 19, "2 eV": 13, "3 eV": 10, "5 eV": 7.4}, "plasmonic_quality_−ε1/ε2_at_633_nm": 0.11, "colour_CIELAB": {"L*": 74, "a*": 0, "b*": 5, "C*": 5}, "sunlight_absorbed_by_an_opaque_piece_percent": 43, "daylight_through_a_10_nm_film_percent": 34, "width_of_hyperbolic_range_eV": 0.0, "absorption_of_a_small_sphere_in_water_um2_per_um3": {"400 to 700 nm": 20, "700 to 1350 nm": 6.8}, "mean_interband_ε2_from_800_to_2500_nm": 28}, "structure": {"cell": {"a": 4.653, "b": 4.624, "c": 10.762, "beta": 90.7}, "sites": [["La", "2e", 0.2342, 0.25, 0.2536], ["Ir", "2e", 0.2506, 0.25, 0.6216], ["Au", "2e", 0.7824, 0.25, -0.0007], ["Sn", "2e", 0.2803, 0.25, 0.8597], ["Sn", "2e", 0.7476, 0.25, 0.5009]], "relaxed_in": "r²SCAN", "starting_structure": "a calculated one from the Open Quantum Materials Database"}, "ground_state": {"method": "r²SCAN", "program": "dft", "energy_above_hull_meV_per_atom": 0, "magnetic_order": "none"}, "notes_on_the_results": {"notes": ["The free electrons' plasma energy is 4.53 eV (5.1 along b, 5.1 along a and 3.2 along c). The plasmon is given for light polarised in the direction in which the crystal conducts best. That polarisation's ε₁ first rises through zero at 2.41 eV, but with an ε₂ of 12 that is too damped to count as a plasmon. The lowest zero that is sharp, or has little loss, is the plasmon at 13.49 eV.", "For light polarised in the direction in which the crystal conducts best, the ε₂ of the transitions between bands is already over 1 at 0.3 eV, the lowest energy that is looked at, so no onset is given. A clear window, in which it stays under 1 just above the plasmon, is looked for only where the plasmon lies under 5 eV.", "At 633 nm, depending on the polarisation, the reflectance runs from 47 to 50%, a contrast of 3 points.", "The absorption of a small sphere of it in water has no strong, clear peak between 0.5 and 5 eV, but rises to 62 μm² per μm³ by 5 eV. The sphere's plasmon needs ε₁ near −3.5 and a small ε₂.", "From 2.08 eV to 2.49 eV, ε₁ is negative for one polarisation and positive for another, and that is the widest of several such stretches. But to count as hyperbolic it has to be larger in size than ε₂ in both, and no such range is 0.05 eV wide. Within that stretch it comes nearest at 2.46 eV, where ε is −0.19 + 12i at 26° from c and 0.23 + 11i along b."]}, "run_times": {"this_property": ["r²SCAN single point with independent-particle optics (10 atoms, 252 k-points, 126-point k-mesh for the optics, 177 bands, k·p interpolation between the k-points): 3.5 min on 4 vCPUs (AMD EPYC)."]}}